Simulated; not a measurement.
{"formula": "BaSr11Al4O16F4", "space_group": "P422", "property": "lattice thermal conductivity", "of": {"temperature_K": 300}, "method": {"name": "the phonons' Boltzmann equation with three-phonon, four-phonon and isotope scattering, and wave-like tunnelling between branches, on forces from r²SCAN", "program": "The DFT code, phono3py 4.13 and FourPhonon 1.3, with our own scripts for the force constants", "known_error": "In our test of r²SCAN near 300 K on 7 crystals with such strongly damped phonons, it was typically a factor of 1.4 from the measured value, and mostly too low."}, "notes": ["Ba and Sr are ordered here on sites with like surroundings, over which a real sample may mix them at random. The conductivity is the ordered model's. Scattering by disorder is left out, so the disordered alloy's may be several times lower, above all where it mixes unlike masses.", "The conductivity is a mean over directions, for the perfect lattice as it is at 0 K, whether or not that survives to this temperature.", "The force constants were fitted to the forces in 40 randomly displaced supercells, with Born charges found by perturbation theory with r²SCAN.", "The strongest bonds set the cubic forces' share, which says little of a loosely held atom.", "The carriers' medians are weighted by the heat that each mode carries, and that of the free path needn't be the product of the other two. These medians follow whichever modes still carry the heat, so more scattering can raise them.", "Branches are counted from the lowest at each wavevector.", "The phonons' mesh has 147 wavevectors, and a listed mode's share of the heat is that of all its equivalent wavevectors together. The modes nearest Γ also stand for the longer waves that the mesh misses, so their shares, and those of the lowest frequencies, depend on the mesh. The four-phonon rates are sampled at random, so the lifetime and share of a mode that is scattered mostly that way can be far off.", "Tunnelling between branches is in the conductivity, and is left out of the shares of the heat and of the medians.", "But for a few atoms, the crystal's cell is nearly 2 copies of a smaller one.", "The smaller cell's bands and phonon branches are folded into this one's zone, so a gap may be direct, or a state or mode lie at Γ, only by that folding.", "An element's sites are numbered in the order in which the structure lists them.", "Wavevectors q are in the reciprocal axes of the conventional cell.", "The remaining notes are on the crystal's structure and ground state.", "The gap in r²SCAN is typically 20 to 30% too narrow, by our tests."], "caution": "Some of these results are doubtful; see the notes after them.", "structure": {"cell": {"a": 6.794, "c": 11.163}, "sites": [["Ba", "1a", 0, 0, 0], ["Sr", "1b", 0, 0, 0.5], ["Sr", "1c", 0.5, 0.5, 0], ["Sr", "1d", 0.5, 0.5, 0.5], ["Sr", "8p", 0.1689, 0.3327, 0.2513], ["Al", "2e", 0.5, 0, 0], ["Al", "2f", 0.5, 0, 0.5], ["O", "8p", 0.1423, 0.3586, 0.6015], ["O", "8p", 0.1447, 0.3625, 0.8972], ["F", "2g", 0, 0, 0.2566], ["F", "2h", 0.5, 0.5, 0.2535]], "relaxed_in": "r²SCAN", "starting_structure": "a calculated one from the Materials Project"}, "values": {"conductivity_W_per_m_K": 1.6, "conductivity_by_axis_W_per_m_K": {"a": 1.7, "b": 1.7, "c": 1.4}, "isotopically_pure_conductivity_W_per_m_K": 1.6, "conductivity_in_100_nm_grains_W_per_m_K": 1.5, "conductivity_by_axis_within_one_100_nm_grain_W_per_m_K": {"a": 1.6, "b": 1.6, "c": 1.3}, "frequency_below_which_heat_is_carried_in_100_nm_grains_cm-1": {"50%": 103, "90%": 417}, "percent_of_heat_by_the_lowest_three_branches_in_100_nm_grains": 44, "lattice_thermal_diffusivity_mm2_per_s": 0.67, "isochoric_heat_capacity_MJ_per_m3_K": 2.37, "heat_carriers": {"median_free_path_nm": 3.3, "median_speed_km_per_s": 2.6, "median_lifetime_ps": 1.6, "percent_of_heat_capacity_that_carries_half_the_heat": 1.1}, "frequency_below_which_heat_is_carried_cm-1": {"50%": 63, "90%": 406}, "percent_of_heat_by_frequency_cm-1": {"0 to 50": 42, "50 to 100": 14, "100 to 150": 7, "150 to 200": 6, "200 to 250": 6, "250 to 300": 5, "300 to 350": 5, "350 to 400": 5, "400 to 450": 4, "450 to 500": 4, "over 500": 3}, "percent_of_heat_by_branch": {"1": 23, "2": 21, "3": 7, "4": 2, "5": 1, "6": 0, "7 to 108": 47}, "modes_that_carry_the_most_heat": [{"branch": 1, "at": "q = (1/7, 0, 0)", "equivalent_wavevectors": 4, "frequency_cm-1": 24, "speed_km_per_s": 3.4, "lifetime_ps": 22, "percent_of_heat": 8.1}, {"branch": 2, "at": "q = (1/7, 0, 0)", "equivalent_wavevectors": 4, "frequency_cm-1": 26, "speed_km_per_s": 3.5, "lifetime_ps": 13, "percent_of_heat": 5.5}, {"branch": 3, "at": "q = (1/7, 0, 0)", "equivalent_wavevectors": 4, "frequency_cm-1": 39, "speed_km_per_s": 5.4, "lifetime_ps": 5.2, "percent_of_heat": 4.9}, {"branch": 1, "at": "q = (1/7, 0, 1/3)", "equivalent_wavevectors": 8, "frequency_cm-1": 40, "speed_km_per_s": 3.0, "lifetime_ps": 5.6, "percent_of_heat": 4.0}, {"branch": 2, "at": "q = (1/7, 0, 1/3)", "equivalent_wavevectors": 8, "frequency_cm-1": 43, "speed_km_per_s": 3.2, "lifetime_ps": 4.2, "percent_of_heat": 3.4}, {"branch": 2, "at": "q = (1/7, 1/7, 1/3)", "equivalent_wavevectors": 8, "frequency_cm-1": 46, "speed_km_per_s": 2.8, "lifetime_ps": 5.2, "percent_of_heat": 2.7}, {"branch": 2, "at": "q = (1/7, 1/7, 0)", "equivalent_wavevectors": 4, "frequency_cm-1": 36, "speed_km_per_s": 3.5, "lifetime_ps": 7.0, "percent_of_heat": 2.6}, {"branch": 1, "at": "q = (0, 0, 1/3)", "equivalent_wavevectors": 2, "frequency_cm-1": 36, "speed_km_per_s": 3.4, "lifetime_ps": 6.8, "percent_of_heat": 2.1}], "heat_capacity_weighted_anharmonic_linewidth_percent_of_frequency": 4.9, "that_linewidth_without_four_phonon_scattering_percent": 3.1, "cubic_forces_at_classical_thermal_displacements_percent_of_harmonic": 15, "four_phonon_percent_of_heat_carrying_phonons_scattering": 21, "tunnelling_percent_of_conductivity": 37}, "ground_state": {"method": "r²SCAN", "program": "dft", "energy_above_hull_meV_per_atom": 1, "magnetic_order": "none"}, "notes_on_the_results": {"notes": ["The conductivity would be 23% higher without four-phonon scattering, and unchanged in the relaxation-time approximation.", "Our own correction for the longest sound waves, which phono3py's mesh samples poorly, gives 9% of the conductivity.", "The grains' walls are taken to scatter every phonon. The conductivity in grains includes 0.58 W/(m K) of tunnelling, which was calculated again with the walls' scattering added to the modes' widths. The values by axis within one grain include tunnelling.", "Tunnelling isn't calculated again for the mean values without four-phonon scattering and with one isotope of each element, but is held at 0.58 W/(m K).", "By the fitted force constants, the lowest optical mode at Γ is 48 cm⁻¹, with 41% of its kinetic energy on O (35% on O1), 31% on Sr (17% on Sr1 and 14% on Sr3) and 28% on F (19% on F2); and the lowest mode of the waves that double the cell, at Z, is 52 cm⁻¹, moving the atoms mostly perpendicular to c, with 60% of its kinetic energy on Sr (36% on Sr4 and 18% on Sr2), 20% on Ba and 11% on O. A mode can be low because its atoms are heavy, so these shares needn't show which atom is held most loosely.", "At 300 K its phonons are strongly damped. Heat then also shifts their frequencies, which is left out, and can change the value by a third or more.", "A separate calculation of its harmonic spectrum, by frozen waves, found no imaginary mode at its own wavevectors."]}, "run_times": {"this_property": ["Drawing of randomly displaced supercells: 2 s on 4 vCPUs (AMD EPYC).", "r²SCAN single point, 44 runs: from 8 s (108 atoms, 2 k-points) to 92 s (180 atoms, 6 k-points) on 16 vCPUs, summing to 18 min.", "r²SCAN DFPT permittivity and Born charges with their ground state (36 atoms, 16 k-points, further k-points of its own for the field's response): 21 s on 16 vCPUs (AMD EPYC).", "phono3py and FourPhonon, phonon Boltzmann transport with three-phonon scattering and randomly sampled four-phonon processes, after a fit of force constants to given forces (36 atoms, 147 three-phonon q-points): 4.6 min on 16 vCPUs (AMD EPYC).", "Together these used 6.1 vCPU-hours."]}}